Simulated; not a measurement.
{"formula": "MgGaAlTe4", "space_group": "I-4", "property": "orbital make-up of the electronic states", "method": {"name": "r²SCAN+rVV10, with Löwdin's projections of the states", "program": "our DFT code", "known_error": "In our tests on 61 crystals, our DFT code and VASP agreed within 0.05 eV on a centre and 1 point on a share nine times in ten, but another choice of orbitals often changes a share by 10 to 60% of itself, and typically moves a centre by 0.1 eV, or by 0.3 for an early metal's d and 0.7 for a metal's p."}, "notes": ["Our DFT code projects the states on free atoms' orbitals, made orthogonal by Löwdin's method, and our own script averages over energy, so counts and shares are approximate.", "A shell's centre is the mean energy of the middle 80% of its filled states, over all its element's atoms, and its marks are the means around their 10% and 90% points. Its count includes its share of the bonds, so a formally empty shell has one too.", "Energies are from the valence-band top, and states are counted down to −17 eV. A shell may have gaps between its marks, so its centre is a mean and needn't be a level. Weight in a distant band can pull a mark far out, and the centre too.", "The shares of the highest filled and the lowest empty state are means over any states that are degenerate with them. Those within 0.3 eV can differ, since a flatter band nearby can outweigh that state.", "The rest of the states lies in shells that aren't named, such as most elements' outer s, or in no orbital, as between the atoms. Most metals' empty p shells aren't projected on, so their neighbours' counts and shares take in part of that weight.", "These states are calculated without spin–orbit coupling, which would split Te 5p.", "The remaining notes are on the crystal's structure and ground state.", "The gap in r²SCAN+rVV10 is typically 20 to 30% too narrow, by our tests.", "With spin–orbit coupling a gap in r²SCAN+rVV10 is usually too narrow, so it needn't be nearer the real one than the gap without."], "values": {"filled_shells": {"Ga 4s": {"electrons_per_atom": 1.1, "centre_eV": -6.71, "lower_mark_eV": -11.3, "upper_mark_eV": -4.2}, "Ga 4p": {"electrons_per_atom": 1.9, "centre_eV": null, "lower_mark_eV": null, "upper_mark_eV": -1.2}, "Al 3p": {"electrons_per_atom": 1.9, "centre_eV": null, "lower_mark_eV": null, "upper_mark_eV": -1.3}, "Te 5s": {"electrons_per_atom": 1.7, "centre_eV": -10.57, "lower_mark_eV": -11.4, "upper_mark_eV": -6.8}, "Te 5p": {"electrons_per_atom": 4.5, "centre_eV": -1.93, "lower_mark_eV": -4.4, "upper_mark_eV": -0.4}}, "shares_within_0.3_eV_of_the_valence_band_top_percent": {"Te 5p": 92, "Ga 4p": 3, "Te 5s": 2, "Al 3p": 1, "the rest": 3}, "shares_within_0.3_eV_of_the_conduction_band_bottom_percent": {"Te 5p": 45, "Ga 4s": 33, "Al 3p": 6, "Ga 4p": 2, "the rest": 14}, "shares_of_the_highest_filled_state_percent": {"Te 5p": 95, "Ga 4p": 1, "Te 5s": 1, "the rest": 3}, "shares_of_the_lowest_empty_state_percent": {"Te 5p": 45, "Ga 4s": 35, "Al 3p": 6, "the rest": 15}}, "structure": {"cell": {"a": 6.186, "c": 11.712}, "sites": [["Mg", "2a", 0, 0, 0], ["Ga", "2b", 0, 0, 0.5], ["Al", "2c", 0, 0.5, 0.25], ["Te", "8g", 0.2284, 0.2477, 0.637]], "relaxed_in": "r²SCAN+rVV10", "starting_structure": "a calculated one, made by putting other elements into a structure from the Materials Project or the Crystallography Open Database and relaxing it with the learned potential PET-OMat"}, "ground_state": {"method": "r²SCAN+rVV10", "program": "our DFT code", "energy_above_hull_meV_per_atom": 0, "magnetic_order": "none"}, "notes_on_the_results": {"notes": ["Part of Ga 4p lies far down, among the s bands, which pull its lower mark down to −10.6 eV, and can pull its centre too, which comes out at −4.36 eV, so neither is given as a value.", "Part of Al 3p lies far down, among the s bands, which pull its lower mark down to −10.7 eV, and can pull its centre too, which comes out at −4.46 eV, so neither is given as a value."]}, "run_times": {"this_property": ["Our DFT code, r²SCAN+rVV10 single point with density of states (7 atoms, 5×5×5 k-mesh, 10×10×10 k-mesh for the density of states): 23 s on 16 vCPUs (AMD EPYC)."]}}